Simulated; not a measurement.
{"formula": "CuAlSe2", "space_group": "I-42d", "property": "each d shell's own U and V, and the gap and moments with them", "method": {"name": "linear response for U and V, starting from the crystal as relaxed in r²SCAN", "program": "dft", "settings": {"element": "Cu"}, "run_in": "PBEsol+U+V", "as_run": ["Linear response in the DFT code, in PBEsol, gives this crystal no U. Cu has a full d shell, with every orbital at least 97% filled, and a full shell barely responds to a shift of its levels, so that a U from it would mean nothing."], "in_general": "U, the repulsion within a d shell, and V, that with the ligands' p shells, come from their occupations' response to shifted levels, self-consistently in PBEsol, on the ground state's structure and magnetic order. A U belongs to its functional and orbitals, here the 2+ ions'. Gaps missed measured ones by 0.7 eV on average. A 3d oxide's valence top can be falsely O p, as in LiCoO₂. The DFT code calculates the states, their responses and each U and V. Our own scripts take means, gaps and orbitals' shares from its outputs, and the middle of any V that it gives only as a range."}, "structure": {"cell": {"a": 5.595, "c": 11.049}, "sites": [["Cu", "4a", 0, 0, 0], ["Al", "4b", 0, 0, 0.5], ["Se", "8d", 0.2526, 0.25, 0.125]], "relaxed_in": "r²SCAN", "starting_structure": "a measured one from the Crystallography Open Database"}, "values": {"mean_U_by_linear_response_in_eV": null, "mean_V_to_the_ligands_by_linear_response_in_eV": null, "band_gap_by_PBEsol+U+V_in_eV": null, "largest_moment_of_an_atom_by_PBEsol+U+V_in_μB": null, "d_share_of_the_valence-band_top_by_PBEsol+U+V_in_%": null}, "notes_on_the_results": {"notes": ["Linear response in the DFT code, in PBEsol, gives this crystal no U. Cu has a full d shell, with every orbital at least 97% filled, and a full shell barely responds to a shift of its levels, so that a U from it would mean nothing."]}, "run_times": {"this_calculation": ["PBEsol+U+V ground state (8 atoms, 2×2×2 k-mesh): 5 s on 16 vCPUs (AMD EPYC)."]}}